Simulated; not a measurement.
{"formula": "AgP3O8", "space_group": "C2/m", "property": "band gap under pressure", "method": {"name": "r²SCAN, from cells of slightly less and more volume with the shape and atoms relaxed, at 0 K", "program": "dft", "known_error": "In our tests of r²SCAN on nine mostly stiff crystals without moments, the gap's dE/d ln V was on average 1.0 eV from the measured one and its dE/dP 7 meV per GPa, though a soft crystal's error per GPa can be many times that."}, "notes": ["The remaining notes are on the crystal's structure and ground state.", "r²SCAN puts Cu's and Ag's filled d levels too high, so such a compound's gap is typically 0.8 to 1.5 eV too narrow, and can close."], "caution": "Some of these results are doubtful; see the notes after them.", "values": {"gap_slope_with_pressure_meV_per_GPa": null, "gap_slope_with_log_volume_eV": null, "least_direct_gap_slope_with_log_volume_eV": null, "hydrostatic_bulk_modulus_GPa": 26.3}, "structure": {"cell": {"a": 7.595, "b": 4.857, "c": 7.734, "beta": 86.93}, "sites": [["Ag", "2a", 0, 0, 0], ["P", "2c", 0, 0, 0.5], ["P", "4i", 0.3412, 0, 0.689], ["O", "4i", 0.2129, 0, 0.5398], ["O", "4i", 0.2663, 0, 0.8689], ["O", "8j", 0.0369, 0.2436, 0.3437]], "relaxed_in": "r²SCAN", "starting_structure": "a calculated one from the Open Quantum Materials Database"}, "ground_state": {"method": "r²SCAN", "program": "dft", "energy_above_hull_meV_per_atom": 42, "band_gap_eV": 3.53, "magnetic_order": "none"}, "notes_on_the_results": {"notes": ["With 2% less and more volume (steps of 0.02 in ln V), and the shape and atoms relaxed, the pressure changes by +0.55 and −0.50 GPa, which is a bulk modulus of 26.3 GPa. Each 1% of volume changes a by 0.21%, b by 0.00% and c by 0.84%, and the angles too.", "The r²SCAN gap changes by −12 meV when squeezed and by +23 meV when stretched. Those make no single slope. The squeezed side alone gives a dE/d ln V of 0.60 eV and the stretched side 1.14, and neither counts as a result.", "The least direct gap changes by −20 meV when squeezed and by +31 meV when stretched. Those make no single slope. The squeezed side alone gives a dE/d ln V of 0.99 eV and the stretched side 1.57, and neither counts as a result.", "Its elastic constants didn't settle whether the structure is mechanically stable, and these results are for it with its symmetry kept."]}, "run_times": {"this_property": ["r²SCAN relaxation in a fixed cell, 9 runs (12 atoms, 256 k-points): from 10 s (6 steps) to 17 s (5 steps) on 16 vCPUs (AMD EPYC), summing to 2.0 min.", "r²SCAN single point with band energies, 3 runs (12 atoms): from 9 s (60 k-points, bands at 43 k-points) to 10 s (64 k-points, bands at 44 k-points) on 4 vCPUs (AMD EPYC), summing to 28 s.", "Together these used 35 vCPU-minutes."]}}